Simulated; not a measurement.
{"material": "amorphous Si₀.₈Al₀.₂O₁.₃₈N₀.₃₅ on 4H-SiC", "family": "amorphous insulators on GaN and silicon carbide", "design": {"channel": "4H-SiC", "host": "Si", "guest": "Al", "share": 0.2, "nitrogen": 0.2}, "what": "one periodic stack of amorphous Si₀.₈Al₀.₂O₁.₃₈N₀.₃₅ and 4H-SiC(0001), with two interfaces", "formula": "Al8C120H24N16O64Si152", "method": "Quenched from the melt with the learned potential PET-MAD, and partly relaxed in r²SCAN with the channel's inner planes held. The barriers use this stack's line-up, HSE06 edges for the channel, and dielectric-dependent PBE0 edges for the vibrating glass. The channel is two mirrored halves, whose backs are capped with hydrogen and face each other across a gap.", "check_against_measurements": {"summary": "Barriers for holes were compared with 18 photoemission values from three groups, mostly of simple oxides on GaN. A change of insulator within one group's values was 0.63 eV off, against 1.03 eV for predicting no change, but among the metal oxides alone it was hardly better than predicting no change. Barriers for electrons failed the same check (1.6 eV off, no better than no change), and oxynitrides, the interface's own dipole and the other properties are unchecked.", "properties": {"barrier for holes": {"bar": "missed, with an error in a change of 0.63 eV, where 0.5 was allowed and predicting no change gives 1.03", "least_change_taken_as_resolved": "0.65 eV"}}, "failed": {"barrier for electrons": "an error in a change of 1.63 eV, against a bar of 0.50 and 1.60 for predicting no change"}}, "known_limit": "Against 12 measured cases on GaN and SiC, ten of this method's conduction edges were within about 0.8 eV, as often high as low. MgO's was about 3 eV too low, and that of an oxide of Al and Ti 1.5 eV too high. So a change in the barrier for electrons between insulators was no better than predicting none.", "caveats": ["By our own rule, a cell is partly crystallised if its cations' strongest Bragg peak is over half a perfect crystal's. Glassy ones have 0.15 to 0.4 of it, and some lie between.", "The hybrid's gaps of these glasses can miss those of real films by about 2 eV either way. Silica's is 9.9 eV against a measured 8.9 (Afanas'ev and Stesmans, 2000), and MgO's barriers on GaN are 2.3 eV for holes and 0.1 for electrons, against a measured 1.2 and 2.8 (Supardan and colleagues, 2019)."], "against_photoemission": "This very pair wasn't compared. In the check's SiO₂ on 4H-SiC, the insulator's conduction edge over the channel's valence edge is 0.13 eV above one group's measured value, and the barrier for holes is 0.88 eV above one group's measured value. Nitrogen moves the valence edge, and this design may miss by another amount.", "quench_ps": 13.8, "partly_crystallised": false, "strongest_bragg_peak_of_the_cations": 0.277, "barriers_ev": {"electrons": 2.613, "holes": 1.73}, "r2scan_gap_at_one_k_point_ev": 1.164, "largest_force_left_ev_angstrom": 0.029, "structure_from_learned_potential": {"lattice_angstrom": [[9.228, 5.328, 0.0], [-9.228, 5.328, 0.0], [0.0, 0.0, 44.199]], "sites_fractional": [["Si", 0.9912, 0.496, 0.6206], ["Si", 0.1631, 0.837, 0.6206], ["Si", 0.9988, 0.0034, 0.6198], ["Si", 0.1714, 0.3504, 0.6207], ["Si", 0.3358, 0.6758, 0.6166], ["Si", 0.3258, 0.1661, 0.6191], ["Si", 0.5001, 0.5, 0.6177], ["Si", 0.6605, 0.8361, 0.6193], ["Si", 0.5008, 0.0086, 0.6206], ["Si", 0.6618, 0.3316, 0.6205], ["Si", 0.8302, 0.6694, 0.6208], ["Si", 0.8398, 0.1722, 0.6194], ["C", 0.1604, 0.6676, 0.6072], ["C", 0.3303, 0.0008, 0.606], ["C", 0.1637, 0.1748, 0.6064], ["C", 0.3369, 0.5072, 0.6048], ["C", 0.5, 0.8429, 0.6046], ["C", 0.496, 0.3303, 0.6054], ["C", 0.6657, 0.6702, 0.6059], ["C", 0.8316, 0.0008, 0.6065], ["C", 0.6696, 0.1701, 0.6062], ["C", 0.8281, 0.5012, 0.6069], ["C", 0.9978, 0.8354, 0.606], ["C", 0.0017, 0.3386, 0.6047], ["Si", 0.1647, 0.6668, 0.5633], ["Si", 0.3327, 0.9997, 0.563], ["Si", 0.1659, 0.1685, 0.5633], ["Si", 0.3336, 0.5005, 0.5624], ["Si", 0.5004, 0.8357, 0.5624], ["Si", 0.4992, 0.3321, 0.5627], ["Si", 0.6669, 0.6675, 0.5629], ["Si", 0.8332, 0.0001, 0.5631], ["Si", 0.6674, 0.1673, 0.5632], ["Si", 0.8323, 0.4999, 0.5635], ["Si", 0.9997, 0.8335, 0.5631], ["Si", 0.0004, 0.3342, 0.5627], ["C", 0.1667, 0.5, 0.5489], ["C", 0.3333, 0.8333, 0.5489], ["C", 0.1667, 1.0, 0.5489], ["C", 0.3333, 0.3333, 0.5489], ["C", 0.5, 0.6667, 0.5489], ["C", 0.5, 0.1667, 0.5489], ["C", 0.6667, 0.5, 0.5489], ["C", 0.8333, 0.8333, 0.5489], ["C", 0.6667, 1.0, 0.5489], ["C", 0.8333, 0.3333, 0.5489], ["C", 0.0, 0.6667, 0.5489], ["C", 0.0, 0.1667, 0.5489], ["Si", 0.1667, 0.5, 0.5061], ["Si", 0.3333, 0.8333, 0.5061], ["Si", 0.1667, 1.0, 0.5061], ["Si", 0.3333, 0.3333, 0.5061], ["Si", 0.5, 0.6667, 0.5061], ["Si", 0.5, 0.1667, 0.5061], ["Si", 0.6667, 0.5, 0.5061], ["Si", 0.8333, 0.8333, 0.5061], ["Si", 0.6667, 1.0, 0.5061], ["Si", 0.8333, 0.3333, 0.5061], ["Si", 0.0, 0.6667, 0.5061], ["Si", 0.0, 0.1667, 0.5061], ["C", 0.1667, 0.6667, 0.4918], ["C", 0.3333, 0.0, 0.4918], ["C", 0.1667, 0.1667, 0.4918], ["C", 0.3333, 0.5, 0.4918], ["C", 0.5, 0.8333, 0.4918], ["C", 0.5, 0.3333, 0.4918], ["C", 0.6667, 0.6667, 0.4918], ["C", 0.8333, 0.0, 0.4918], ["C", 0.6667, 0.1667, 0.4918], ["C", 0.8333, 0.5, 0.4918], ["C", 0.0, 0.8333, 0.4918], ["C", 0.0, 0.3333, 0.4918], ["Si", 0.1667, 0.6667, 0.4491], ["Si", 0.3333, 0.0, 0.4491], ["Si", 0.1667, 0.1667, 0.4491], ["Si", 0.3333, 0.5, 0.4491], ["Si", 0.5, 0.8333, 0.4491], ["Si", 0.5, 0.3333, 0.4491], ["Si", 0.6667, 0.6667, 0.4491], ["Si", 0.8333, 0.0, 0.4491], ["Si", 0.6667, 0.1667, 0.4491], ["Si", 0.8333, 0.5, 0.4491], ["Si", 0.0, 0.8333, 0.4491], ["Si", 0.0, 0.3333, 0.4491], ["C", 1.0, 0.5, 0.435], ["C", 0.1667, 0.8333, 0.435], ["C", 0.0, 0.0, 0.435], ["C", 0.1667, 0.3333, 0.435], ["C", 0.3333, 0.6667, 0.435], ["C", 0.3333, 0.1667, 0.435], ["C", 0.5, 0.5, 0.435], ["C", 0.6667, 0.8333, 0.435], ["C", 0.5, 1.0, 0.435], ["C", 0.6667, 0.3333, 0.435], ["C", 0.8333, 0.6667, 0.435], ["C", 0.8333, 0.1667, 0.435], ["Si", 1.0, 0.5, 0.3922], ["Si", 0.1667, 0.8333, 0.3922], ["Si", 0.0, 0.0, 0.3922], ["Si", 0.1667, 0.3333, 0.3922], ["Si", 0.3333, 0.6667, 0.3922], ["Si", 0.3333, 0.1667, 0.3922], ["Si", 0.5, 0.5, 0.3922], ["Si", 0.6667, 0.8333, 0.3922], ["Si", 0.5, 1.0, 0.3922], ["Si", 0.6667, 0.3333, 0.3922], ["Si", 0.8333, 0.6667, 0.3922], ["Si", 0.8333, 0.1667, 0.3922], ["C", 0.1667, 0.6667, 0.3779], ["C", 0.3333, 0.0, 0.3779], ["C", 0.1667, 0.1667, 0.3779], ["C", 0.3333, 0.5, 0.3779], ["C", 0.5, 0.8333, 0.3779], ["C", 0.5, 0.3333, 0.3779], ["C", 0.6667, 0.6667, 0.3779], ["C", 0.8333, 0.0, 0.3779], ["C", 0.6667, 0.1667, 0.3779], ["C", 0.8333, 0.5, 0.3779], ["C", 0.0, 0.8333, 0.3779], ["C", 0.0, 0.3333, 0.3779], ["H", 0.1667, 0.6667, 0.3537], ["H", 0.3333, 0.0, 0.3537], ["H", 0.1667, 0.1667, 0.3537], ["H", 0.3333, 0.5, 0.3537], ["H", 0.5, 0.8333, 0.3537], ["H", 0.5, 0.3333, 0.3537], ["H", 0.6667, 0.6667, 0.3537], ["H", 0.8333, 0.0, 0.3537], ["H", 0.6667, 0.1667, 0.3537], ["H", 0.8333, 0.5, 0.3537], ["H", 0.0, 0.8333, 0.3537], ["H", 0.0, 0.3333, 0.3537], ["Si", 0.0021, 0.5018, 0.0037], ["Si", 0.1664, 0.8278, 0.9976], ["Si", 0.9961, 0.003, 0.9992], ["Si", 0.1687, 0.3324, 0.0023], ["Si", 0.3348, 0.6692, 0.0008], ["Si", 0.3259, 0.1542, 0.9982], ["Si", 0.5016, 0.495, 0.0008], ["Si", 0.6648, 0.8326, 0.9962], ["Si", 0.5055, 0.0065, 0.9971], ["Si", 0.6672, 0.3314, 0.001], ["Si", 0.8324, 0.6661, 0.0006], ["Si", 0.8388, 0.1735, 0.9999], ["C", 0.1684, 0.6683, 0.0155], ["C", 0.3327, 0.9945, 0.0128], ["C", 0.1657, 0.1644, 0.0146], ["C", 0.3374, 0.5014, 0.0139], ["C", 0.5027, 0.8366, 0.0122], ["C", 0.4952, 0.3264, 0.0142], ["C", 0.665, 0.6672, 0.0133], ["C", 0.8282, 0.9989, 0.0131], ["C", 0.6693, 0.1675, 0.0144], ["C", 0.8337, 0.501, 0.0152], ["C", 0.0009, 0.8344, 0.0122], ["C", 0.004, 0.3355, 0.016], ["Si", 0.1674, 0.668, 0.0576], ["Si", 0.3333, 0.999, 0.0561], ["Si", 0.1666, 0.1659, 0.0571], ["Si", 0.3344, 0.5003, 0.0572], ["Si", 0.5014, 0.8349, 0.056], ["Si", 0.4983, 0.3313, 0.0569], ["Si", 0.6662, 0.6674, 0.0567], ["Si", 0.8314, 0.9991, 0.0563], ["Si", 0.6668, 0.1664, 0.0568], ["Si", 0.8331, 0.5002, 0.0576], ["Si", 0.0007, 0.8338, 0.0561], ["Si", 0.0004, 0.3332, 0.058], ["C", 0.1667, 0.5, 0.0711], ["C", 0.3333, 0.8333, 0.0711], ["C", 0.1667, 1.0, 0.0711], ["C", 0.3333, 0.3333, 0.0711], ["C", 0.5, 0.6667, 0.0711], ["C", 0.5, 0.1667, 0.0711], ["C", 0.6667, 0.5, 0.0711], ["C", 0.8333, 0.8333, 0.0711], ["C", 0.6667, 1.0, 0.0711], ["C", 0.8333, 0.3333, 0.0711], ["C", 0.0, 0.6667, 0.0711], ["C", 0.0, 0.1667, 0.0711], ["Si", 0.1667, 0.5, 0.1139], ["Si", 0.3333, 0.8333, 0.1139], ["Si", 0.1667, 1.0, 0.1139], ["Si", 0.3333, 0.3333, 0.1139], ["Si", 0.5, 0.6667, 0.1139], ["Si", 0.5, 0.1667, 0.1139], ["Si", 0.6667, 0.5, 0.1139], ["Si", 0.8333, 0.8333, 0.1139], ["Si", 0.6667, 1.0, 0.1139], ["Si", 0.8333, 0.3333, 0.1139], ["Si", 0.0, 0.6667, 0.1139], ["Si", 0.0, 0.1667, 0.1139], ["C", 0.1667, 0.6667, 0.1282], ["C", 0.3333, 0.0, 0.1282], ["C", 0.1667, 0.1667, 0.1282], ["C", 0.3333, 0.5, 0.1282], ["C", 0.5, 0.8333, 0.1282], ["C", 0.5, 0.3333, 0.1282], ["C", 0.6667, 0.6667, 0.1282], ["C", 0.8333, 0.0, 0.1282], ["C", 0.6667, 0.1667, 0.1282], ["C", 0.8333, 0.5, 0.1282], ["C", 0.0, 0.8333, 0.1282], ["C", 0.0, 0.3333, 0.1282], ["Si", 0.1667, 0.6667, 0.1709], ["Si", 0.3333, 0.0, 0.1709], ["Si", 0.1667, 0.1667, 0.1709], ["Si", 0.3333, 0.5, 0.1709], ["Si", 0.5, 0.8333, 0.1709], ["Si", 0.5, 0.3333, 0.1709], ["Si", 0.6667, 0.6667, 0.1709], ["Si", 0.8333, 0.0, 0.1709], ["Si", 0.6667, 0.1667, 0.1709], ["Si", 0.8333, 0.5, 0.1709], ["Si", 0.0, 0.8333, 0.1709], ["Si", 0.0, 0.3333, 0.1709], ["C", 1.0, 0.5, 0.185], ["C", 0.1667, 0.8333, 0.185], ["C", 0.0, 0.0, 0.185], ["C", 0.1667, 0.3333, 0.185], ["C", 0.3333, 0.6667, 0.185], ["C", 0.3333, 0.1667, 0.185], ["C", 0.5, 0.5, 0.185], ["C", 0.6667, 0.8333, 0.185], ["C", 0.5, 1.0, 0.185], ["C", 0.6667, 0.3333, 0.185], ["C", 0.8333, 0.6667, 0.185], ["C", 0.8333, 0.1667, 0.185], ["Si", 1.0, 0.5, 0.2279], ["Si", 0.1667, 0.8333, 0.2279], ["Si", 0.0, 0.0, 0.2279], ["Si", 0.1667, 0.3333, 0.2279], ["Si", 0.3333, 0.6667, 0.2279], ["Si", 0.3333, 0.1667, 0.2279], ["Si", 0.5, 0.5, 0.2279], ["Si", 0.6667, 0.8333, 0.2279], ["Si", 0.5, 1.0, 0.2279], ["Si", 0.6667, 0.3333, 0.2279], ["Si", 0.8333, 0.6667, 0.2279], ["Si", 0.8333, 0.1667, 0.2279], ["C", 0.1667, 0.6667, 0.2421], ["C", 0.3333, 0.0, 0.2421], ["C", 0.1667, 0.1667, 0.2421], ["C", 0.3333, 0.5, 0.2421], ["C", 0.5, 0.8333, 0.2421], ["C", 0.5, 0.3333, 0.2421], ["C", 0.6667, 0.6667, 0.2421], ["C", 0.8333, 0.0, 0.2421], ["C", 0.6667, 0.1667, 0.2421], ["C", 0.8333, 0.5, 0.2421], ["C", 0.0, 0.8333, 0.2421], ["C", 0.0, 0.3333, 0.2421], ["H", 0.1667, 0.6667, 0.2663], ["H", 0.3333, 0.0, 0.2663], ["H", 0.1667, 0.1667, 0.2663], ["H", 0.3333, 0.5, 0.2663], ["H", 0.5, 0.8333, 0.2663], ["H", 0.5, 0.3333, 0.2663], ["H", 0.6667, 0.6667, 0.2663], ["H", 0.8333, 0.0, 0.2663], ["H", 0.6667, 0.1667, 0.2663], ["H", 0.8333, 0.5, 0.2663], ["H", 0.0, 0.8333, 0.2663], ["H", 0.0, 0.3333, 0.2663], ["Si", 0.674, 0.3847, 0.8067], ["Si", 0.9112, 0.0889, 0.8414], ["O", 0.3394, 0.1545, 0.8637], ["N", 0.507, 0.0179, 0.8664], ["O", 0.5003, 0.4835, 0.6539], ["O", 0.0978, 0.983, 0.9157], ["O", 0.9354, 0.9643, 0.8573], ["N", 0.164, 0.0503, 0.7116], ["O", 0.1763, 0.3362, 0.9646], ["O", 0.9139, 0.9164, 0.7507], ["N", 0.671, 0.3439, 0.9629], ["Si", 0.665, 0.8303, 0.9211], ["O", 0.7089, 0.4959, 0.914], ["Si", 0.6485, 0.1362, 0.8444], ["N", 0.9725, 0.7486, 0.7108], ["O", 0.6536, 0.8198, 0.9581], ["Si", 0.8368, 0.1561, 0.8983], ["O", 0.5049, 0.0327, 0.6575], ["O", 0.1551, 0.854, 0.6595], ["O", 0.8043, 0.6449, 0.9638], ["O", 0.5636, 0.4854, 0.8672], ["N", 0.3141, 0.3615, 0.9083], ["Si", 0.043, 0.8983, 0.7353], ["O", 0.7453, 0.79, 0.7015], ["O", 0.3211, 0.669, 0.964], ["Si", 0.4192, 0.3944, 0.7789], ["O", 0.4989, 0.2199, 0.9072], ["Al", 0.0201, 0.353, 0.9449], ["Si", 0.4037, 0.0762, 0.8846], ["O", 0.3444, 0.9888, 0.7996], ["Si", 0.6601, 0.0605, 0.7294], ["Si", 0.2792, 0.5647, 0.6773], ["Si", 0.5104, 0.0792, 0.7877], ["O", 0.2811, 0.8763, 0.7121], ["O", 0.9697, 0.4667, 0.6577], ["Si", 0.1865, 0.4055, 0.8991], ["O", 0.6146, 0.0561, 0.811], ["O", 0.5158, 0.0214, 0.7532], ["Al", 0.9921, 0.2829, 0.7473], ["Si", 0.175, 0.645, 0.9464], ["N", 0.5635, 0.8939, 0.7133], ["N", 0.1428, 0.5177, 0.9194], ["O", 0.6895, 0.181, 0.7035], ["O", 0.367, 0.2537, 0.7552], ["O", 0.5701, 0.4535, 0.7963], ["O", 0.6566, 0.5272, 0.7033], ["Al", 0.1333, 0.7366, 0.6965], ["O", 0.5975, 0.2501, 0.7818], ["O", 0.3482, 0.6946, 0.653], ["O", 0.6421, 0.3131, 0.6575], ["O", 0.7388, 0.2102, 0.9129], ["Si", 0.1376, 0.1986, 0.8022], ["N", 0.175, 0.3969, 0.6594], ["Al", 0.601, 0.1902, 0.9372], ["O", 0.2984, 0.1403, 0.656], ["Si", 0.8396, 0.9969, 0.7684], ["Si", 0.1669, 0.9205, 0.7988], ["O", 0.6675, 0.8473, 0.7759], ["O", 0.3129, 0.9515, 0.9096], ["O", 0.2972, 0.3298, 0.8049], ["Si", 0.216, 0.9702, 0.9365], ["O", 0.5247, 0.0338, 0.9608], ["O", 0.8747, 0.1896, 0.6559], ["O", 0.2151, 0.4493, 0.8639], ["Si", 0.5685, 0.1737, 0.6804], ["O", 0.8322, 0.0116, 0.8088], ["O", 0.3944, 0.5194, 0.764], ["N", 0.1675, 0.8078, 0.9574], ["O", 0.4526, 0.6161, 0.694], ["N", 0.8455, 0.5025, 0.8059], ["N", 0.8025, 0.1364, 0.8599], ["N", 0.8087, 0.1164, 0.7497], ["O", 0.0249, 0.5108, 0.9662], ["O", 0.5332, 0.8254, 0.9019], ["O", 0.5804, 0.8258, 0.8404], ["O", 0.6408, 0.8373, 0.6556], ["Si", 0.4989, 0.4828, 0.6901], ["O", 0.272, 0.5819, 0.8113], ["Si", 0.2133, 0.5776, 0.845], ["O", 0.0141, 0.9994, 0.657], ["O", 0.6423, 0.2833, 0.839], ["Si", 0.2706, 0.5641, 0.7747], ["Al", 0.3238, 0.3157, 0.9463], ["O", 0.0573, 0.2249, 0.8304], ["Si", 0.9134, 0.8111, 0.8426], ["N", 0.8644, 0.6592, 0.8637], ["Al", 0.3936, 0.8482, 0.7342], ["Si", 0.6799, 0.4934, 0.9493], ["Si", 0.485, 0.847, 0.868], ["Si", 0.997, 0.3371, 0.6736], ["O", 0.1303, 0.879, 0.7631], ["O", 0.7064, 0.7241, 0.9037], ["N", 0.0174, 0.2392, 0.9092], ["Si", 0.3333, 0.201, 0.7204], ["O", 0.8275, 0.668, 0.6577], ["O", 0.3205, 0.7299, 0.8617], ["N", 0.3025, 0.1362, 0.9591], ["O", 0.0533, 0.554, 0.8471], ["O", 0.9982, 0.3121, 0.7084], ["Si", 0.9469, 0.6067, 0.8334], ["Al", 0.9966, 0.0599, 0.926], ["Si", 0.7108, 0.5915, 0.8849], ["O", 0.3228, 0.7195, 0.7609], ["O", 0.3569, 0.3487, 0.7036], ["Si", 0.8079, 0.6824, 0.6942], ["O", 0.8706, 0.2097, 0.9642], ["N", 0.0491, 0.7955, 0.8238], ["Si", 0.1568, 0.0111, 0.6736], ["O", 0.5086, 0.4739, 0.9616], ["O", 0.4571, 0.179, 0.7043], ["O", 0.1802, 0.599, 0.6984], ["O", 0.982, 0.0136, 0.9636], ["O", 0.7699, 0.7579, 0.8204], ["Al", 0.4257, 0.325, 0.8826], ["O", 0.1352, 0.0497, 0.8061], ["Si", 0.6814, 0.8374, 0.8122], ["O", 0.1124, 0.4456, 0.7635], ["O", 0.8074, 0.9944, 0.9135], ["O", 0.0403, 0.1719, 0.7715], ["Si", 0.6062, 0.7997, 0.6911]]}, "structure_after_r2scan": {"lattice_angstrom": [[9.228, 5.328, 0.0], [-9.228, 5.328, 0.0], [0.0, 0.0, 44.199]], "sites_fractional": [["Si", 0.9916, 0.4942, 0.6207], ["Si", 0.1636, 0.8351, 0.6206], ["Si", 0.9989, 0.001, 0.6202], ["Si", 0.171, 0.347, 0.6209], ["Si", 0.3359, 0.6733, 0.6172], ["Si", 0.326, 0.164, 0.6193], ["Si", 0.5001, 0.4979, 0.6181], ["Si", 0.6608, 0.8335, 0.6195], ["Si", 0.5009, 0.0062, 0.6205], ["Si", 0.6619, 0.3295, 0.6207], ["Si", 0.8303, 0.6671, 0.621], ["Si", 0.8395, 0.1701, 0.6195], ["C", 0.1612, 0.666, 0.6073], ["C", 0.3309, 0.9993, 0.606], ["C", 0.1638, 0.1724, 0.6065], ["C", 0.337, 0.5052, 0.6049], ["C", 0.4999, 0.8403, 0.6048], ["C", 0.4962, 0.329, 0.6056], ["C", 0.6656, 0.668, 0.606], ["C", 0.8316, 0.9989, 0.6067], ["C", 0.6698, 0.1684, 0.6061], ["C", 0.8284, 0.4995, 0.607], ["C", 0.9979, 0.8334, 0.6061], ["C", 0.0017, 0.3367, 0.6047], ["Si", 0.1648, 0.6665, 0.5634], ["Si", 0.3328, 0.9994, 0.5632], ["Si", 0.1659, 0.1682, 0.5634], ["Si", 0.3336, 0.5001, 0.5626], ["Si", 0.5004, 0.8353, 0.5626], ["Si", 0.4992, 0.3318, 0.5629], ["Si", 0.6668, 0.667, 0.5631], ["Si", 0.8332, 0.9997, 0.5633], ["Si", 0.6674, 0.167, 0.5633], ["Si", 0.8322, 0.4995, 0.5636], ["Si", 0.9995, 0.8331, 0.5633], ["Si", 0.0005, 0.3339, 0.5628], ["C", 0.1667, 0.5, 0.5489], ["C", 0.3333, 0.8333, 0.5489], ["C", 0.1667, 1.0, 0.5489], ["C", 0.3333, 0.3333, 0.5489], ["C", 0.5, 0.6667, 0.5489], ["C", 0.5, 0.1667, 0.5489], ["C", 0.6667, 0.5, 0.5489], ["C", 0.8333, 0.8333, 0.5489], ["C", 0.6667, 1.0, 0.5489], ["C", 0.8333, 0.3333, 0.5489], ["C", 0.0, 0.6667, 0.5489], ["C", 0.0, 0.1667, 0.5489], ["Si", 0.1667, 0.5, 0.5061], ["Si", 0.3333, 0.8333, 0.5061], ["Si", 0.1667, 1.0, 0.5061], ["Si", 0.3333, 0.3333, 0.5061], ["Si", 0.5, 0.6667, 0.5061], ["Si", 0.5, 0.1667, 0.5061], ["Si", 0.6667, 0.5, 0.5061], ["Si", 0.8333, 0.8333, 0.5061], ["Si", 0.6667, 1.0, 0.5061], ["Si", 0.8333, 0.3333, 0.5061], ["Si", 0.0, 0.6667, 0.5061], ["Si", 0.0, 0.1667, 0.5061], ["C", 0.1667, 0.6667, 0.4918], ["C", 0.3333, 0.0, 0.4918], ["C", 0.1667, 0.1667, 0.4918], ["C", 0.3333, 0.5, 0.4918], ["C", 0.5, 0.8333, 0.4918], ["C", 0.5, 0.3333, 0.4918], ["C", 0.6667, 0.6667, 0.4918], ["C", 0.8333, 0.0, 0.4918], ["C", 0.6667, 0.1667, 0.4918], ["C", 0.8333, 0.5, 0.4918], ["C", 0.0, 0.8333, 0.4918], ["C", 0.0, 0.3333, 0.4918], ["Si", 0.1667, 0.6667, 0.4491], ["Si", 0.3333, 0.0, 0.4491], ["Si", 0.1667, 0.1667, 0.4491], ["Si", 0.3333, 0.5, 0.4491], ["Si", 0.5, 0.8333, 0.4491], ["Si", 0.5, 0.3333, 0.4491], ["Si", 0.6667, 0.6667, 0.4491], ["Si", 0.8333, 0.0, 0.4491], ["Si", 0.6667, 0.1667, 0.4491], ["Si", 0.8333, 0.5, 0.4491], ["Si", 0.0, 0.8333, 0.4491], ["Si", 0.0, 0.3333, 0.4491], ["C", 1.0, 0.5, 0.435], ["C", 0.1667, 0.8333, 0.435], ["C", 0.0, 0.0, 0.435], ["C", 0.1667, 0.3333, 0.435], ["C", 0.3333, 0.6667, 0.435], ["C", 0.3333, 0.1667, 0.435], ["C", 0.5, 0.5, 0.435], ["C", 0.6667, 0.8333, 0.435], ["C", 0.5, 1.0, 0.435], ["C", 0.6667, 0.3333, 0.435], ["C", 0.8333, 0.6667, 0.435], ["C", 0.8333, 0.1667, 0.435], ["Si", 1.0, 0.5, 0.3922], ["Si", 0.1667, 0.8333, 0.3922], ["Si", 0.0, 0.0, 0.3922], ["Si", 0.1667, 0.3333, 0.3922], ["Si", 0.3333, 0.6667, 0.3922], ["Si", 0.3333, 0.1667, 0.3922], ["Si", 0.5, 0.5, 0.3922], ["Si", 0.6667, 0.8333, 0.3922], ["Si", 0.5, 1.0, 0.3922], ["Si", 0.6667, 0.3333, 0.3922], ["Si", 0.8333, 0.6667, 0.3922], ["Si", 0.8333, 0.1667, 0.3922], ["C", 0.1667, 0.6667, 0.3779], ["C", 0.3333, 0.0, 0.3779], ["C", 0.1667, 0.1667, 0.3779], ["C", 0.3333, 0.5, 0.3779], ["C", 0.5, 0.8333, 0.3779], ["C", 0.5, 0.3333, 0.3779], ["C", 0.6667, 0.6667, 0.3779], ["C", 0.8333, 0.0, 0.3779], ["C", 0.6667, 0.1667, 0.3779], ["C", 0.8333, 0.5, 0.3779], ["C", 0.0, 0.8333, 0.3779], ["C", 0.0, 0.3333, 0.3779], ["H", 0.1667, 0.6667, 0.3537], ["H", 0.3333, 0.0, 0.3537], ["H", 0.1667, 0.1667, 0.3537], ["H", 0.3333, 0.5, 0.3537], ["H", 0.5, 0.8333, 0.3537], ["H", 0.5, 0.3333, 0.3537], ["H", 0.6667, 0.6667, 0.3537], ["H", 0.8333, 0.0, 0.3537], ["H", 0.6667, 0.1667, 0.3537], ["H", 0.8333, 0.5, 0.3537], ["H", 0.0, 0.8333, 0.3537], ["H", 0.0, 0.3333, 0.3537], ["Si", 0.0028, 0.5, 0.0037], ["Si", 0.1673, 0.8261, 0.9978], ["Si", 0.9966, 0.0009, 0.9994], ["Si", 0.1693, 0.3309, 0.0025], ["Si", 0.3352, 0.6673, 0.0009], ["Si", 0.3265, 0.1522, 0.9985], ["Si", 0.5028, 0.4942, 0.0009], ["Si", 0.6653, 0.8307, 0.9965], ["Si", 0.5064, 0.0046, 0.9975], ["Si", 0.6677, 0.3295, 0.0013], ["Si", 0.8327, 0.6641, 0.0008], ["Si", 0.8397, 0.1718, 0.0], ["C", 0.1688, 0.6665, 0.0156], ["C", 0.3339, 0.9931, 0.013], ["C", 0.1663, 0.1629, 0.0147], ["C", 0.3381, 0.5001, 0.0139], ["C", 0.5032, 0.8347, 0.0123], ["C", 0.4961, 0.3256, 0.0143], ["C", 0.6659, 0.6661, 0.0134], ["C", 0.829, 0.9973, 0.0131], ["C", 0.6703, 0.166, 0.0146], ["C", 0.8346, 0.4994, 0.0153], ["C", 0.0014, 0.8328, 0.0123], ["C", 0.0049, 0.3344, 0.0161], ["Si", 0.1674, 0.6677, 0.0575], ["Si", 0.3334, 0.9986, 0.0561], ["Si", 0.1666, 0.1656, 0.057], ["Si", 0.3347, 0.5001, 0.0571], ["Si", 0.5014, 0.8345, 0.056], ["Si", 0.4983, 0.331, 0.0568], ["Si", 0.6662, 0.6671, 0.0566], ["Si", 0.8314, 0.9989, 0.0562], ["Si", 0.667, 0.1661, 0.0568], ["Si", 0.8334, 0.4998, 0.0575], ["Si", 0.0007, 0.8334, 0.0561], ["Si", 0.0006, 0.333, 0.0579], ["C", 0.1667, 0.5, 0.0711], ["C", 0.3333, 0.8333, 0.0711], ["C", 0.1667, 1.0, 0.0711], ["C", 0.3333, 0.3333, 0.0711], ["C", 0.5, 0.6667, 0.0711], ["C", 0.5, 0.1667, 0.0711], ["C", 0.6667, 0.5, 0.0711], ["C", 0.8333, 0.8333, 0.0711], ["C", 0.6667, 1.0, 0.0711], ["C", 0.8333, 0.3333, 0.0711], ["C", 0.0, 0.6667, 0.0711], ["C", 0.0, 0.1667, 0.0711], ["Si", 0.1667, 0.5, 0.1139], ["Si", 0.3333, 0.8333, 0.1139], ["Si", 0.1667, 1.0, 0.1139], ["Si", 0.3333, 0.3333, 0.1139], ["Si", 0.5, 0.6667, 0.1139], ["Si", 0.5, 0.1667, 0.1139], ["Si", 0.6667, 0.5, 0.1139], ["Si", 0.8333, 0.8333, 0.1139], ["Si", 0.6667, 1.0, 0.1139], ["Si", 0.8333, 0.3333, 0.1139], ["Si", 0.0, 0.6667, 0.1139], ["Si", 0.0, 0.1667, 0.1139], ["C", 0.1667, 0.6667, 0.1282], ["C", 0.3333, 0.0, 0.1282], ["C", 0.1667, 0.1667, 0.1282], ["C", 0.3333, 0.5, 0.1282], ["C", 0.5, 0.8333, 0.1282], ["C", 0.5, 0.3333, 0.1282], ["C", 0.6667, 0.6667, 0.1282], ["C", 0.8333, 0.0, 0.1282], ["C", 0.6667, 0.1667, 0.1282], ["C", 0.8333, 0.5, 0.1282], ["C", 0.0, 0.8333, 0.1282], ["C", 0.0, 0.3333, 0.1282], ["Si", 0.1667, 0.6667, 0.1709], ["Si", 0.3333, 0.0, 0.1709], ["Si", 0.1667, 0.1667, 0.1709], ["Si", 0.3333, 0.5, 0.1709], ["Si", 0.5, 0.8333, 0.1709], ["Si", 0.5, 0.3333, 0.1709], ["Si", 0.6667, 0.6667, 0.1709], ["Si", 0.8333, 0.0, 0.1709], ["Si", 0.6667, 0.1667, 0.1709], ["Si", 0.8333, 0.5, 0.1709], ["Si", 0.0, 0.8333, 0.1709], ["Si", 0.0, 0.3333, 0.1709], ["C", 1.0, 0.5, 0.185], ["C", 0.1667, 0.8333, 0.185], ["C", 0.0, 0.0, 0.185], ["C", 0.1667, 0.3333, 0.185], ["C", 0.3333, 0.6667, 0.185], ["C", 0.3333, 0.1667, 0.185], ["C", 0.5, 0.5, 0.185], ["C", 0.6667, 0.8333, 0.185], ["C", 0.5, 1.0, 0.185], ["C", 0.6667, 0.3333, 0.185], ["C", 0.8333, 0.6667, 0.185], ["C", 0.8333, 0.1667, 0.185], ["Si", 1.0, 0.5, 0.2279], ["Si", 0.1667, 0.8333, 0.2279], ["Si", 0.0, 0.0, 0.2279], ["Si", 0.1667, 0.3333, 0.2279], ["Si", 0.3333, 0.6667, 0.2279], ["Si", 0.3333, 0.1667, 0.2279], ["Si", 0.5, 0.5, 0.2279], ["Si", 0.6667, 0.8333, 0.2279], ["Si", 0.5, 1.0, 0.2279], ["Si", 0.6667, 0.3333, 0.2279], ["Si", 0.8333, 0.6667, 0.2279], ["Si", 0.8333, 0.1667, 0.2279], ["C", 0.1667, 0.6667, 0.2421], ["C", 0.3333, 0.0, 0.2421], ["C", 0.1667, 0.1667, 0.2421], ["C", 0.3333, 0.5, 0.2421], ["C", 0.5, 0.8333, 0.2421], ["C", 0.5, 0.3333, 0.2421], ["C", 0.6667, 0.6667, 0.2421], ["C", 0.8333, 0.0, 0.2421], ["C", 0.6667, 0.1667, 0.2421], ["C", 0.8333, 0.5, 0.2421], ["C", 0.0, 0.8333, 0.2421], ["C", 0.0, 0.3333, 0.2421], ["H", 0.1667, 0.6667, 0.2663], ["H", 0.3333, 0.0, 0.2663], ["H", 0.1667, 0.1667, 0.2663], ["H", 0.3333, 0.5, 0.2663], ["H", 0.5, 0.8333, 0.2663], ["H", 0.5, 0.3333, 0.2663], ["H", 0.6667, 0.6667, 0.2663], ["H", 0.8333, 0.0, 0.2663], ["H", 0.6667, 0.1667, 0.2663], ["H", 0.8333, 0.5, 0.2663], ["H", 0.0, 0.8333, 0.2663], ["H", 0.0, 0.3333, 0.2663], ["Si", 0.6805, 0.3789, 0.8066], ["Si", 0.9156, 0.0832, 0.8417], ["O", 0.344, 0.1507, 0.8638], ["N", 0.5119, 0.013, 0.8669], ["O", 0.4995, 0.4796, 0.6544], ["O", 0.1, 0.9784, 0.9158], ["O", 0.9398, 0.9587, 0.8576], ["N", 0.1655, 0.045, 0.7117], ["O", 0.1779, 0.3337, 0.9647], ["O", 0.9166, 0.9101, 0.751], ["N", 0.6711, 0.3403, 0.9631], ["Si", 0.6669, 0.8245, 0.9213], ["O", 0.7139, 0.4917, 0.9142], ["Si", 0.6521, 0.1298, 0.8444], ["N", 0.9742, 0.7435, 0.7108], ["O", 0.6534, 0.8148, 0.9583], ["Si", 0.8393, 0.1507, 0.8984], ["O", 0.5055, 0.0283, 0.6575], ["O", 0.1559, 0.8506, 0.6595], ["O", 0.8045, 0.64, 0.9641], ["O", 0.567, 0.4811, 0.8677], ["N", 0.3168, 0.3575, 0.9085], ["Si", 0.0449, 0.8923, 0.7355], ["O", 0.7465, 0.7844, 0.7017], ["O", 0.3209, 0.6655, 0.9642], ["Si", 0.4228, 0.3867, 0.7794], ["O", 0.5022, 0.2161, 0.9075], ["Al", 0.0224, 0.3491, 0.9452], ["Si", 0.4086, 0.0727, 0.8847], ["O", 0.348, 0.9856, 0.7995], ["Si", 0.6623, 0.0549, 0.7294], ["Si", 0.2793, 0.5588, 0.6777], ["Si", 0.5144, 0.0741, 0.7877], ["O", 0.2836, 0.8701, 0.7123], ["O", 0.9704, 0.4645, 0.6578], ["Si", 0.1897, 0.4018, 0.8991], ["O", 0.6162, 0.048, 0.8112], ["O", 0.5184, 0.015, 0.7533], ["Al", 0.9945, 0.2762, 0.7471], ["Si", 0.1759, 0.6415, 0.9463], ["N", 0.5653, 0.8883, 0.7134], ["N", 0.145, 0.5128, 0.9196], ["O", 0.6899, 0.175, 0.7036], ["O", 0.3709, 0.2465, 0.7555], ["O", 0.5718, 0.4434, 0.7972], ["O", 0.6581, 0.5217, 0.7035], ["Al", 0.1348, 0.7314, 0.6969], ["O", 0.6061, 0.2446, 0.7815], ["O", 0.3487, 0.6888, 0.6536], ["O", 0.6431, 0.309, 0.6577], ["O", 0.7406, 0.2034, 0.9132], ["Si", 0.1395, 0.192, 0.8021], ["N", 0.1743, 0.3927, 0.6596], ["Al", 0.6045, 0.1868, 0.9374], ["O", 0.2978, 0.137, 0.6561], ["Si", 0.8424, 0.9914, 0.7686], ["Si", 0.1698, 0.9149, 0.7988], ["O", 0.6713, 0.8413, 0.7762], ["O", 0.3163, 0.9487, 0.9097], ["O", 0.2995, 0.3223, 0.805], ["Si", 0.2191, 0.9671, 0.9366], ["O", 0.5268, 0.0317, 0.9612], ["O", 0.8747, 0.1871, 0.656], ["O", 0.2197, 0.4453, 0.8639], ["Si", 0.5701, 0.1688, 0.6804], ["O", 0.8356, 0.0059, 0.8091], ["O", 0.4002, 0.513, 0.7644], ["N", 0.1702, 0.8055, 0.9576], ["O", 0.4534, 0.6111, 0.6946], ["N", 0.8506, 0.4985, 0.8056], ["N", 0.8053, 0.1292, 0.86], ["N", 0.8111, 0.1105, 0.7498], ["O", 0.0266, 0.508, 0.9662], ["O", 0.5343, 0.8171, 0.9021], ["O", 0.5853, 0.82, 0.8409], ["O", 0.6418, 0.8309, 0.6558], ["Si", 0.5001, 0.4786, 0.6906], ["O", 0.275, 0.5745, 0.8113], ["Si", 0.2168, 0.5724, 0.8449], ["O", 0.0144, 0.9959, 0.6573], ["O", 0.6477, 0.2777, 0.839], ["Si", 0.2756, 0.557, 0.7747], ["Al", 0.3255, 0.3117, 0.9464], ["O", 0.0609, 0.2194, 0.8305], ["Si", 0.9181, 0.8056, 0.8428], ["N", 0.8693, 0.6545, 0.864], ["Al", 0.3958, 0.8419, 0.7345], ["Si", 0.6813, 0.4896, 0.9492], ["Si", 0.4884, 0.8414, 0.868], ["Si", 0.9969, 0.3344, 0.6736], ["O", 0.1329, 0.8728, 0.7631], ["O", 0.7107, 0.7191, 0.9043], ["N", 0.02, 0.2342, 0.9093], ["Si", 0.3351, 0.1953, 0.7206], ["O", 0.828, 0.6641, 0.6578], ["O", 0.3237, 0.7251, 0.8615], ["N", 0.303, 0.1323, 0.9594], ["O", 0.0568, 0.5482, 0.8474], ["O", 0.9953, 0.3086, 0.7084], ["Si", 0.9508, 0.6009, 0.8332], ["Al", 0.999, 0.0548, 0.9262], ["Si", 0.7152, 0.5869, 0.885], ["O", 0.3279, 0.713, 0.7611], ["O", 0.3586, 0.3443, 0.7041], ["Si", 0.8093, 0.6771, 0.6943], ["O", 0.8724, 0.2084, 0.9644], ["N", 0.0535, 0.7905, 0.8241], ["Si", 0.157, 0.0067, 0.6737], ["O", 0.5103, 0.4713, 0.9616], ["O", 0.458, 0.1739, 0.704], ["O", 0.1807, 0.5931, 0.699], ["O", 0.9823, 0.0101, 0.9637], ["O", 0.7736, 0.7522, 0.821], ["Al", 0.4279, 0.3209, 0.8827], ["O", 0.1365, 0.0431, 0.8061], ["Si", 0.6856, 0.8317, 0.8125], ["O", 0.1188, 0.4377, 0.763], ["O", 0.8092, 0.9891, 0.9139], ["O", 0.0414, 0.1654, 0.7716], ["Si", 0.608, 0.7945, 0.6913]]}, "definitions": "The barrier for holes is the channel's valence edge less the insulator's, and that for electrons is the insulator's conduction edge less the channel's. By our own rule, the glass's valence edge passes over one filled level for every 20 anions, which in oxides usually puts it 0.2 to 0.7 eV under the highest, and with nitrogen can put it further. Its conduction edge passes over up to as many empty levels that are spread over fewer than ten atoms.", "run_times": ["r²SCAN and HSE06 on the channel's crystal (8 atoms): 8 s on 16 vCPUs (Intel Xeon).", "melt, quench and vibrations of the glass with PET-MAD, 6 runs (120 atoms): 2,501 to 3,074 s each on 4 vCPUs (AMD EPYC).", "r²SCAN relaxation of the glass in the DFT code, 6 runs (120 atoms): 108 to 483 s each on 16 vCPUs (AMD EPYC, Intel Xeon).", "levels of the glass in the DFT code, once with HSE06 and twice with dielectric-dependent PBE0, 6 runs (120 atoms): 172 to 740 s each on 16 vCPUs (AMD EPYC, Intel Xeon).", "melt and quench of the insulator on the channel with PET-MAD, 10 runs (288 atoms): 874 to 2,252 s each on 16 vCPUs (AMD EPYC, Intel Xeon).", "r²SCAN relaxation of the stack in the DFT code, 10 runs (384 atoms): 168 to 975 s each on 16 vCPUs (AMD EPYC, Intel Xeon)."]}